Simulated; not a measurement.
{"property": "XPS core-level shifts at a defect", "host": "bulk 2H-WS₂", "formula": "WS2", "space_group": "P6_3/mmc", "defect": "Ta on a site of W", "symbol": "Ta_W(-1)", "charge": -1, "series": ["Core-level shifts of the host's atoms around a guest on a site of W in bulk 2H-WS₂"], "method": "Every value is calculated by DFT, and not measured, in the plane-wave PAW program VASP 6.6.1. The cell has 120 sites, on the measured lattice (Schutte et al., Journal of Solid State Chemistry, 1987, doi:10.1016/0022-4596(87)90057-0), with one mean-value k-point, a cutoff of 320 eV and the PAW files S_GW, Ta_pv and W_sv. The start is the lowest state of this charge in an earlier search of many sites, shapes and spins, in r²SCAN and HSE06. Its relaxation is in the meta-GGA r²SCAN, as a closed shell. That state's bonds, charges and core levels are used to choose at most three atoms, within 5.5 Å of the defect. On that structure, r²SCAN, the screened hybrid HSE06 and the GGA PBEsol give each one's binding energy as the difference of two total energies (ΔSCF), without and with a whole core hole. Its electron leaves the cell, the valence electrons relax, and the atoms and the other core electrons are held. The hole has no spin, and there is no spin–orbit coupling. Such an energy holds a constant of the PAW file, so only its shift is given, from a reference in the same supercell. Our own code aligns each cell with the perfect one by its far atoms' core levels, and takes out the potential of a charged defect's images, as Kumagai and Oba's point charges (Phys. Rev. B 89, 195205) in the crystal's calculated static permittivity. Bader charges are from critic2, with the smooth valence density summed in the whole density's basins, so they can differ from all-electron ones. The warm-ups start from neutral atoms' density, which in a charged cell draws a harmless warning from VASP's mixer (BRMIX).", "definitions": "A positive shift is to a higher binding energy. It's that between two peaks of one sample, with one Fermi level, in the limit of few defects. A defect that moves the Fermi level also moves all the peaks together, which isn't counted. A charged defect's own potential is counted, with no screening by free carriers or by a nearby defect of the other sign. The initial-state part is from the Kohn–Sham core level in the ground state, and the screening part is the rest, which is negative where the electrons screen the hole better than at the reference. The final state is the one that an SCF with a closed shell reached, and there are no satellites, widths or intensities. Few atoms lie beside a dilute defect, so a shift doesn't show that its peak could be seen. A small v is a vacancy.", "lab_check": "This method missed its lab check, whose mark was a mean miss of 25%. On 36 shifts of a host's atom with one or two known bonds changed, r²SCAN's mean miss was 0.63 eV, or 56% of the measured shifts' mean size (59% in HSE06 and 52% in PBEsol). Of the 34 that were measured at 0.3 eV or more, it gave 33 the right sign and 1 almost no shift, but it gave the smaller shift of Si–H in silicon the wrong sign. All are lines of O, C, Si, Ge or As, so no metal's line was checked, and none was measured at a lone defect in a bulk crystal. They are of the same bond at a surface, at an interface or in a film, where its strain, screening and charge differ. Our shift was too large in 13 of the 14 where our defect was charged (mostly O–H), and too small in 15 of the 22 where it was neutral. On 6 shifts between two forms of a guest, mostly in heavily doped or implanted samples, r²SCAN's mean miss was 2.55 eV (89%), with every sign right. Most of that miss is from two shifts in SiO₂ between forms of opposite charge, which it made about 2.5 times too large.", "known_error": "In our tests in r²SCAN, a cell about twice as large moved 35 shifts at 16 charged defects by a mean 0.02 eV (1.5% of their mean size) and at most 0.08, and 12 shifts at 6 neutral ones by a mean 0.04 eV (6%) and at most 0.15, at a deep defect in silicon. A cutoff of 600 eV with harder PAW files for the light elements moved 20 shifts by a mean 0.01 eV (0.7%). Like atoms' core levels in the perfect cells differ by up to 0.04 eV, and mostly by under 0.01, so a shift of under 0.1 eV means little. Searching 61 defects again, with three times the random moves, found a lower state at 7 of their 183 stable charges (4%).", "notes": ["Ta's own line isn't given, as this defect is the reference for Ta's other forms in this crystal.", "In our tests on a few gas molecules, the frozen core of this PAW file for S made S 2p shifts about 6% larger than all-electron ΔSCF's in PySCF."], "lines": [{"line": "S 2p", "atom": "S3", "which": "the S whose bonds the defect changes most, or one of several such, which is on or near a site of its own, 2.4 Å from the nearest part of the defect", "neighbours_in_r²SCAN": "2 W at 2.41 Å and 1 Ta at 2.44 Å", "Bader_charge_in_r²SCAN_e": -0.75, "against": "the line of S in the perfect crystal", "shift_eV": {"r²SCAN": -0.73, "HSE06": -0.75, "PBEsol": -0.7}, "agreement_between_methods": "The three methods agree on the sign. They span 0.05 eV, or 7% of their mean size.", "parts_in_r²SCAN_eV": {"initial_state": -0.76, "screening": 0.03}, "alignment_and_images_included_in_r²SCAN_eV": -0.32, "reference_sites_in_r²SCAN": [{"neighbours": "3 W at 2.40 Å", "Bader_charge_e": -0.68}]}, {"line": "W 4f", "atom": "W9", "which": "of the W at and around the defect, the one with the largest initial-state shift, which is on or near a site of its own, 3.2 Å from the nearest part of the defect", "neighbours_in_r²SCAN": "6 S at 2.40 to 2.41 Å", "Bader_charge_in_r²SCAN_e": 1.32, "against": "the line of W in the perfect crystal", "shift_eV": {"r²SCAN": -0.53, "HSE06": -0.55, "PBEsol": -0.51}, "agreement_between_methods": "The three methods agree on the sign. They span 0.04 eV, or 8% of their mean size.", "parts_in_r²SCAN_eV": {"initial_state": -0.53, "screening": 0.0}, "alignment_and_images_included_in_r²SCAN_eV": -0.31, "reference_sites_in_r²SCAN": [{"neighbours": "6 S at 2.40 Å", "Bader_charge_e": 1.36}]}], "structure_in_r²SCAN": {"shape": "One Ta lies on a 6-fold site of W, with 6 S at 2.44 Å.", "largest_force_eV_per_Å": 0.01, "triplet_above_the_closed_shell_at_this_structure_and_k_point_eV": 1.34, "nearest_and_most_shifted_atoms": {"columns": "atom, x, y and z (Å from the defect's middle), Bader charge (e), and initial-state shift (eV; S 2p and W 4f) from its own site in the perfect crystal, or for one of the defect's own atoms from its reference", "rows": ["Ta1 0.000 0.000 0.000 +1.71 –", "S2 -1.605 0.927 1.580 -0.75 -0.76", "S3 -0.001 -1.853 1.581 -0.75 -0.76", "S4 -0.001 -1.853 -1.581 -0.75 -0.76", "S5 -1.605 0.926 -1.581 -0.75 -0.76", "S6 1.606 0.928 -1.581 -0.75 -0.76", "S7 1.607 0.928 1.580 -0.75 -0.76", "W8 1.581 -2.743 0.000 +1.32 -0.53", "W9 -1.585 2.741 0.000 +1.32 -0.53", "W10 3.168 0.001 0.000 +1.32 -0.53", "W11 -1.584 -2.743 -0.001 +1.32 -0.53", "W12 -3.168 0.001 -0.001 +1.32 -0.53", "W13 1.585 2.743 0.000 +1.33 -0.53", "S14 3.154 -1.821 -1.564 -0.69 -0.42", "S15 -3.154 -1.821 1.563 -0.69 -0.42", "S16 3.154 -1.821 1.563 -0.69 -0.42"]}, "primitive_cell_Å": ["3.1530 0.0000 0.0000", "-1.5765 2.7306 0.0000", "0.0000 0.0000 12.3230"], "supercell_matrix": [[0, -4, 0], [1, 0, 1], [-5, -3, 0]], "nearest_image_Å": 12.6}, "run_times": ["r²SCAN relaxation in VASP, with core levels and a triplet's single point (120 atoms): 648 s on 16 vCPUs (AMD EPYC).", "r²SCAN relaxation of the perfect cell in VASP, with core levels (120 atoms): 368 s on 16 vCPUs (AMD EPYC).", "r²SCAN single point in VASP, and its Bader charges in critic2, 2 runs (120 atoms): 146 to 278 s each on 16 vCPUs (AMD EPYC).", "r²SCAN single points without a core hole and with each, in VASP, from a semilocal warm-up, 3 runs (120 atoms): 343 to 639 s each on 16 vCPUs (AMD EPYC, Intel Xeon).", "HSE06 single point without a core hole, in VASP, from a semilocal warm-up, 2 runs (120 atoms): 841 to 970 s each on 16 vCPUs (AMD EPYC).", "HSE06 single point with a core hole, in VASP, from a semilocal warm-up, 4 runs (120 atoms): 912 to 1,149 s each on 16 vCPUs (AMD EPYC, Intel Xeon).", "PBEsol single points without a core hole and with each, in VASP, from a semilocal warm-up, 3 runs (120 atoms): 160 to 315 s each on 16 vCPUs (AMD EPYC, Intel Xeon).", "PBEsol single point without a core hole, in VASP, from a semilocal warm-up (120 atoms): 90 s on 16 vCPUs (Intel Xeon)."]}